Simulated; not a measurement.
{"formula": "Cr2TiS4", "space_group": "Cm", "property": "relaxed structure and formation energy", "method": {"name": "r²SCAN", "program": "dft", "known_error": "On compounds other than oxides and halides in our tests, it missed measured formation enthalpies by 0.06 eV per atom and volumes by 1.6% on average. Its competing phases and elements may have used any of our builds. Put on one zero, their energies agreed within 0.13 meV per atom in nine of ten, but about one magnetic run in fifty ended in another state."}, "notes": ["A learned potential took the relaxation's first steps, and DFT finished it. No distortion of lower symmetry was looked for, except any that an order of spins or orbitals brings, so the crystal may be unstable against one.", "The hull is built from a list of measured and predicted phases of these elements, in the same method. Most of those were relaxed by a learned potential and then loosely by DFT, which in a few left the potential's cell as it was.", "In our tests the cohesive energies of 22 transition metals missed by 0.4 eV per atom on average, and a compound carries its elements' errors in proportion.", "A label such as Cr1 counts that element's sites, in the structure's order.", "The relaxed crystal is itself among the listed phases, one from the Materials Project.", "Its gap is called direct or indirect in the zone of the magnetic cell, which is twice as large as the crystal's primitive cell and folds its bands.", "r²SCAN can choose the wrong magnetic order, or give one to a crystal that really has none."], "caution": "Some of these results are doubtful; see the notes after them.", "values": {"formation_energy_eV_per_atom": -1.213, "energy_above_hull_meV_per_atom": 21, "cohesive_energy_eV_per_atom": 4.57, "band_gap_eV": 0.1, "gap_is_direct": false, "least_direct_gap_eV": 0.12, "density_g_per_cm3": 3.9, "volume_Å3_per_atom": 17.03, "magnetic_order": "antiferromagnetic", "kind_of_order_is_decided_in_this_method": true, "net_moment_μB_per_formula_unit": 0.0, "dimensions_of_bonding": 3, "is_polar": true, "nearest_neighbours_Å": {"Cr–S": 2.38, "Ti–S": 2.39}, "neighbours": {"Cr1": "6 S at 2.38 to 2.48 Å and 1 Cr at 2.99 Å [CrS₆ octahedron, angles 86 to 95°]", "Cr2": "6 S (1 at 2.43, 3 at 2.48 and 2 at 2.50 Å), 1 Cr at 2.99 Å and 1 Ti at 3.00 Å [CrS₆ octahedron, angles 86 to 93°]", "Ti": "6 S at 2.39 to 2.53 Å and 1 Cr at 3.00 Å [TiS₆ octahedron, angles 84 to 95°]", "S1": "2 Ti at 2.39 Å and 2 Cr at 2.40 and 2.43 Å", "S2": "3 Cr (2 at 2.38 and 1 at 2.48 Å) and 1 Ti at 2.44 Å", "S3": "1 Ti at 2.47 Å and 4 Cr (2 at 2.48 and 2 at 2.50 Å)", "S4": "3 Cr (1 at 2.44 and 2 at 2.48 Å) and 2 Ti at 2.53 Å"}, "shortest_distances_of_other_pairs_Å": {"Ti–Ti": 3.46}, "lowest_mixture_of_other_formulas": [{"formula": "Cr3S4", "space_group": "C2/m", "share_of_atoms": 0.667, "formation_energy_eV_per_atom": -1.019, "structure_is_from": "the Materials Project"}, {"formula": "Ti3S4", "space_group": "P6_3/m", "share_of_atoms": 0.333, "formation_energy_eV_per_atom": -1.663, "structure_is_by_analogy": true}], "energy_above_that_mixture_meV_per_atom": 21}, "structure": {"cell": {"a": 12.851, "b": 3.465, "c": 5.984, "beta": 116.51}, "sites": [["Cr", "2a", 0, 0, 0], ["Cr", "2a", 0.26, 0, 0.2762], ["Ti", "2a", 0.5201, 0, 0.5558], ["S", "2a", 0.1367, 0, 0.8288], ["S", "2a", 0.3824, 0, 0.7342], ["S", "2a", 0.6244, 0, 0.2954], ["S", "2a", 0.892, 0, 0.2481]], "relaxed_in": "r²SCAN", "before_relaxation": {"source": "a calculated one from the Materials Project", "space_group": "Cm", "cell": {"a": 12.745, "b": 3.451, "c": 6.04, "beta": 116.38}, "sites": [["Cr", "2a", 0, 0, 0], ["Cr", "2a", 0.2655, 0, 0.2867], ["Ti", "2a", 0.5197, 0, 0.5652], ["S", "2a", 0.1407, 0, 0.8359], ["S", "2a", 0.381, 0, 0.7348], ["S", "2a", 0.6291, 0, 0.3], ["S", "2a", 0.8948, 0, 0.2557]]}}, "notes_on_the_results": {"notes": ["Through its 6 S, Cr1 shares a face with 1 Cr, edges with 2 Cr and 4 Ti, and corners with 6 Cr (Cr–S–Cr 129 to 134°). Through its 6 S, Cr2 shares faces with 1 Cr and 1 Ti, edges with 2 Cr, and corners with 6 Cr (Cr–S–Cr 129 to 134°) and 6 Ti. Through its 6 S, Ti shares a face with 1 Cr, edges with 4 Cr and 2 Ti, and corners with 6 Cr.", "The formation energy is relative to antiferromagnetic bcc Cr, ω-Ti (lower in r²SCAN than its usual form) and orthorhombic S₈.", "Another structure of this formula, one from the Materials Project in space group C2/m, lies 10 meV per atom below the crystal. That structure has a formation energy of −1.223 eV per atom and 17.5 Å³ per atom, and is listed with 7 atoms in its primitive cell. On its own mesh of k-points, that structure's gap is zero in r²SCAN (a full calculation may find another magnetic order, and a gap that differs by about 1 eV). The Materials Project or the COD lists a sample in that space group.", "Calculated moments can open a gap as narrow as this crystal's in one that is really a metal, as r²SCAN's do in TaSe₂, though a real gap may also be wider."]}, "run_times": {"relaxation_and_ground_state": ["The learned potential PET-OMat, first guess at the structure, which DFT may not use (7 atoms): 8 s on 4 vCPUs (AMD EPYC).", "r²SCAN single point (7 atoms, 80 k-points, spin-polarised): 45 s on 4 vCPUs (AMD EPYC).", "r²SCAN single point (7 atoms, 384 k-points, spin-polarised, light settings): 81 s on 16 vCPUs (AMD EPYC).", "r²SCAN relaxation, 3 runs (spin-polarised): from 22 s (7 atoms, 384 k-points, 6 steps) to 32 s (7 atoms, 384 k-points, 8 steps) on 16 vCPUs (AMD EPYC), summing to 78 s.", "r²SCAN single point, 18 runs (spin-polarised): from 9 s (7 atoms, 384 k-points, light settings) to 26 s (14 atoms, 392 k-points) on 16 vCPUs, summing to 4.4 min.", "r²SCAN single point with band energies, 2 runs (14 atoms, 392 k-points, spin-polarised): 32 s (bands at 49 k-points) and 42 s (bands at 157 k-points) on 16 vCPUs (AMD EPYC).", "Together these used 2.3 vCPU-hours."]}}